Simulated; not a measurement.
{"formula": "Ba2GaBi4", "space_group": "I4/mmm", "property": "Bader charges", "method": {"name": "r²SCAN+rVV10, with Bader's analysis of the density", "program": "our DFT code", "known_error": "In our tests on over 100 crystals, our DFT code's and VASP's mean charges of an element differed by 0.01 e in the median, and by about 0.3 e at most, in perchlorates, where our DFT code's match a calculation with all the electrons."}, "notes": ["A Bader charge is not an oxidation state: in a salt it's usually smaller, and in an alloy it also counts how the atoms share the space.", "Our own script averages the atoms' charges, and gives any maximum of the density on a bond between two like atoms of a non-metal or metalloid to those atoms.", "Electrons between the atoms, as in an electride, count as an atom's unless the density has a maximum there.", "The values leave out spin–orbit coupling."], "values": {"mean_charges_e": {"Ba": 1.21, "Ga": -0.12, "Bi": -0.57}, "mean_basin_volumes_Å3": {"Ba": 28.7, "Ga": 26.4, "Bi": 41.0}}, "structure": {"cell": {"a": 6.786, "c": 10.764}, "sites": [["Ba", "4c", 0, 0.5, 0], ["Ga", "2a", 0, 0, 0], ["Bi", "8f", 0.25, 0.25, 0.25]], "relaxed_in": "r²SCAN+rVV10", "starting_structure": "a calculated one from the Alexandria database"}, "ground_state": {"method": "r²SCAN+rVV10", "program": "our DFT code", "energy_above_hull_meV_per_atom": 152, "magnetic_order": "none"}, "run_times": {"this_property": ["Our DFT code, r²SCAN+rVV10 single point with Bader charges (7 atoms, 432 k-points): 38 s on 4 vCPUs (Intel Xeon)."]}}